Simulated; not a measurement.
{"formula": "ScPd7Ge2", "space_group": "I4/mmm", "property": "electric field gradients and quadrupole couplings", "method": {"name": "r²SCAN", "program": "our DFT code", "known_error": "In our tests on 74 crystals, 83 quadrupole couplings of various elements lay typically 10% from the measured ones, and within 25% four times in five, though small ones can be far off."}, "notes": ["The gradients are for atoms at rest. Vzz is the tensor's principal value of largest size. A coupling is the size of eQVzz/h, for the isotope's tabulated quadrupole moment Q (Stone, IAEA, INDC(NDS)-0833, 2021). A site's number counts its element's sites in the structure's order."], "caution": "Some of these results are doubtful; see the notes after them.", "structure": {"cell": {"a": 4.011, "c": 20.015}, "sites": [["Sc", "2a", 0, 0, 0], ["Pd", "2b", 0, 0, 0.5], ["Pd", "4d", 0, 0.5, 0.25], ["Pd", "8g", 0, 0.5, 0.1001], ["Ge", "4e", 0, 0, 0.3272]], "relaxed_in": "r²SCAN", "starting_structure": "a calculated one from the Alexandria database"}, "values": {"sites": {"Sc": {"Vzz_1e21_V_per_m2": -0.59, "asymmetry": 0.0, "Vzz_axis": "along c", "isotope": "45Sc", "quadrupole_coupling_size_MHz": 3.14, "highest_NQR_line_MHz": 0.672}, "Pd1": {"Vzz_1e21_V_per_m2": -10.3, "asymmetry": 0.0, "isotope": "105Pd", "quadrupole_coupling_size_MHz": 164, "highest_NQR_line_MHz": 49.1}, "Pd2": {"Vzz_1e21_V_per_m2": 1.37, "asymmetry": 0.0, "isotope": "105Pd", "quadrupole_coupling_size_MHz": 21.9, "highest_NQR_line_MHz": 6.56}, "Pd3": {"Vzz_1e21_V_per_m2": -4.03, "asymmetry": 0.3, "isotope": "105Pd", "quadrupole_coupling_size_MHz": 64.3, "highest_NQR_line_MHz": 19.0}, "Ge": {"Vzz_1e21_V_per_m2": -1.28, "asymmetry": 0.0, "isotope": "73Ge", "quadrupole_coupling_size_MHz": 6.05, "highest_NQR_line_MHz": 1.01}}}, "ground_state": {"method": "r²SCAN", "program": "our DFT code", "energy_above_hull_meV_per_atom": 32, "magnetic_order": "none"}, "notes_on_the_results": {"notes": ["The gradient at Pd1, Pd2 and Pd3 is what is left of large parts that cancel. In our repeats of gradients over 0.3 × 10²¹ V/m² that passed our other checks, our DFT code's and VASP's sizes differed by over a quarter at 3 of 36 sites of Pd and 12 of 55 of Pt.", "At Pd1, Pd2, Pd3 and Ge, a coarser mesh of k-points may change the gradient by up to a quarter, or by 0.04 × 10²¹ V/m² where it is small."]}, "run_times": {"this_property": ["Our DFT code, r²SCAN single point with electric field gradients (10 atoms, 2,700 k-points): 16 s on 16 vCPUs (AMD EPYC).", "Our DFT code, r²SCAN single point with electric field gradients (10 atoms, 1,152 k-points): 35 s on 4 vCPUs (AMD EPYC).", "Together these used 6.6 vCPU-minutes."]}}